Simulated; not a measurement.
{"film": "amorphous SiO₂ with one OH group to six Si", "guest": "Ba", "method": "Plane-wave PAW DFT in our DFT code, at Γ, in fixed periodic cells with one added atom of the guest. Many starts were proposed by a learned potential, and r²SCAN found every structure here, with a cutoff of 330 eV, coarse grids and a held total spin. Energies are single points at those structures, with a free spin and the program's search for lower electronic states, in r²SCAN, r²SCAN+rVV10 and PBEsol at 570 eV, and in HSE06 and DD-PBE0 at 510 eV. (The cutoffs are smooth, and the program's warnings quote their upper ends, 10% higher.) Another method may prefer another site, spin or path than r²SCAN's. DD-PBE0 is PBE0 with 1/ε∞ of exact exchange, here 0.47. A full shell with a wide gap was tested for a magnetic state only in r²SCAN. There is no spin–orbit coupling, and no thermal or zero-point term. A cell's highest filled and lowest empty Kohn–Sham levels are given where they lie at the guest, shifted for its images, which can put them outside the gap.", "cells": "The film is modelled by 5 periodic cells, with no surface, which were chosen from 12 for a low energy and a wide gap. Each was built from chosen groups, with no dangling bond, by Wooten, Winer and Weaire's bond switching on our own rough springs, at a chosen 2.15 g/cm³, so its chemistry is assumed, and a deposited film has more defects. The learned potential PET-MAD-S 1.6 then relaxed each, with or without a brief anneal, and kept whichever of 60 or more local disturbances lowered it, and r²SCAN+rVV10 relaxed it to zero stress. This record uses 3 of them.", "check_against_measurements": "We found no measured energy of solution or charge level to check these against. Ten ions' bonds in silica, two silicate glasses and As₂Se₃ were a mean of 3.7% from those in X-ray absorption, and mostly too long, which missed our mark of 3%. The measured ions have compensating charges nearby, which these lack, and six are in a glass of another composition.", "known_errors": "Cells scatter by a median 0.14 eV, and in 10 trials another seed's first search moved the stablest energy by a mean of 0.15 eV (each about 6% of a typical one), and at worst by 0.65 eV. In cells four times as large, 9 energies at charge +1 moved by a mean of 0.02 eV (about 1%), 16 at +2 by 0.10 eV (2%), and 10 at higher charges by 0.25 eV (5%), and at worst by 0.53 eV. About a tenth of charged sites have a potential that is centred away from the guest, and can be further off. VASP's r²SCAN, at the same structures, differed from 21 energies of solution by a mean of 0.04 eV (1.5%). A search twice as hard found a site over 0.1 eV lower for 16 of 81 charges, and ended that much higher for 3. Real films have rarer and deeper sites, and other defects, than a few small cells do, and their density may differ.", "film_alone": {"atoms_in_a_cell": {"Si": 36, "O": 75, "H": 6}, "density_g_per_cm3": 2.2, "r²SCAN_permittivity_at_Γ_as_a_median_of_three_cells": {"static": 3.94, "optical": 2.13}, "gap_at_Γ_eV": {"r²SCAN": 6.36, "r²SCAN+rVV10": 6.23, "PBEsol": 5.64, "HSE06": 7.5, "DD-PBE0": 10.59}}, "definitions": "An energy of solution is that of moving one atom from its own crystal (bcc Ba, relaxed in each semilocal method on a dense mesh), or from the vacuum, to the lowest site found in a cell. Any electrons go to or from the middle of that method's gap. A real contact sets another Fermi level, and each eV higher adds the charge × 1 eV, so a negative energy needn't mean that the metal dissolves. A charge is the whole cell's, and needn't be the guest's oxidation state. Its images are corrected by Kumagai and Oba's scheme. Charges from 0 to +2 were tried. A learned potential relaxed over 100 starts in a cell, in its voids and its bonds, and at each charge r²SCAN relaxed the lowest few and some others. The guest replaces no atom, so a slow reaction with the film could end lower. A charge has values only if r²SCAN leaves no loose electron, hole or spin in the film in at least half of the cells, though the film's own bonds may take up or give a pair of electrons. A level under 0 or over the gap lies in a band. Two of the film's atoms count as bonded up to 0.33 Å over their covalent radii's sum, unless both are Si, Ge, B or P and they share two or more N, O or C neighbours. A bond is listed as broken or made only if their distance also changes by over 0.5 Å, and a metal's contacts with metals, Si or Ge aren't listed.", "stablest_charge_at_mid-gap": {"r²SCAN": "+2", "r²SCAN+rVV10": "+2", "PBEsol": "+2", "HSE06": "+2", "DD-PBE0": "+2"}, "its_mean_energy_of_solution_eV": {"from_its_crystal": {"r²SCAN": -3.55, "r²SCAN+rVV10": -3.87, "PBEsol": -3.2}, "from_the_free_atom": {"r²SCAN": -5.57, "r²SCAN+rVV10": -6.06, "PBEsol": -5.32, "HSE06": -5.66, "DD-PBE0": -6.56}}, "references'_moments_μB": {"an_atom_of_its_crystal": {"r²SCAN": 0.0, "r²SCAN+rVV10": 0.1, "PBEsol": 0.0}}, "mean_charge_levels_over_the_valence_edge_eV": {"r²SCAN": {"+2/0": 3.5}, "r²SCAN+rVV10": {"+2/0": 3.49}, "PBEsol": {"+2/0": 3.18}, "HSE06": {"+2/0": 4.49}, "DD-PBE0": {"+2/0": 6.47}}, "methods_agree_on": {"the_stablest_charge": true, "the_sign_from_its_crystal": true, "the_sign_from_the_free_atom": true}, "by_charge": {"0": {"mean_from_its_crystal_eV": {"r²SCAN": -2.92, "r²SCAN+rVV10": -3.12, "PBEsol": -2.47}, "mean_from_the_free_atom_eV": {"r²SCAN": -4.93, "r²SCAN+rVV10": -5.32, "PBEsol": -4.59, "HSE06": -4.2, "DD-PBE0": -4.21}, "r²SCAN_lowest_sites": {"cell 1": {"from_its_crystal_eV": -2.43, "film's_bonds_changed": {"broken": {"O–H": 1}, "made": {"Si–H": 1}}, "neighbours_Å": "O 2.36, O 2.54, O 2.86, O 2.99, O 3.01, O 3.04", "guest's_Bader_charge_e": 1.67, "cell's_moment_μB": 0, "atoms_within_3.6_Å_of_the_guest_xyz": "O -0.64 -1.65 1.57; O 1.88 0.42 1.66; O 1.02 -2.26 -1.42; O 2.60 -1.43 0.41; O -2.25 0.81 1.83; O 0.59 2.85 -0.88; H 1.66 0.98 2.41; O -1.38 2.05 -2.41; Si 2.62 -2.00 -1.04; O -1.47 -2.86 -1.31; H -2.28 1.73 2.15"}, "cell 2": {"from_its_crystal_eV": -3.04, "film's_bonds_changed": {"broken": {"O–H": 2}, "made": {"H–H": 1}}, "neighbours_Å": "O 2.47, O 2.48, O 2.75, O 2.86, O 3.07, O 3.12, O 3.12, O 3.27", "guest's_Bader_charge_e": 1.67, "cell's_moment_μB": 0, "highest_filled_level": {"over_the_film's_valence_edge_eV": 1.54, "share_on_the_guest": 0.05}, "atoms_within_3.6_Å_of_the_guest_xyz": "O -1.83 -0.77 1.47; O 1.64 0.24 -1.84; O 1.60 1.64 1.52; O -0.97 -2.15 -1.62; H -1.94 1.70 1.68; O 0.72 2.95 -0.49; O -1.35 0.09 -2.81; O -1.58 2.24 -1.49; O 2.58 -0.74 1.87; H -1.78 2.38 1.42; O -0.91 -3.15 0.80; Si -1.64 -2.24 1.97; Si 2.20 0.65 2.67; Si -0.18 3.04 -1.85"}, "cell 3": {"from_its_crystal_eV": -3.3, "film's_bonds_changed": {"broken": {"O–H": 2}, "made": {"H–H": 1}}, "neighbours_Å": "O 2.42, O 2.53, O 2.86, O 3.13, O 3.22, O 3.31", "guest's_Bader_charge_e": 1.68, "cell's_moment_μB": 0, "highest_filled_level": {"over_the_film's_valence_edge_eV": 1.01, "share_on_the_guest": 0.02}, "atoms_within_3.6_Å_of_the_guest_xyz": "O -1.48 -1.91 -0.18; O 1.97 -0.82 1.36; O -1.24 -1.20 2.28; O 2.86 1.28 0.10; O 0.15 3.15 -0.66; Si -1.80 -2.41 1.27; O -1.75 2.65 0.91; O -3.12 1.15 -0.79; Si 3.30 -0.04 1.03"}}}, "+2": {"mean_from_its_crystal_eV": {"r²SCAN": -3.55, "r²SCAN+rVV10": -3.87, "PBEsol": -3.2}, "mean_from_the_free_atom_eV": {"r²SCAN": -5.57, "r²SCAN+rVV10": -6.06, "PBEsol": -5.32, "HSE06": -5.66, "DD-PBE0": -6.56}, "r²SCAN_lowest_sites": {"cell 1": {"from_its_crystal_eV": -3.44, "charge_correction_in_that_eV": 1.73, "film's_bonds_changed": "none", "neighbours_Å": "O 2.74, O 2.76, O 2.81, O 2.83, O 3.01, O 3.03, O 3.04, O 3.24", "guest's_Bader_charge_e": 1.74, "cell's_moment_μB": 0, "atoms_within_3.6_Å_of_the_guest_xyz": "O 2.11 0.33 1.71; O -0.15 -1.63 2.22; O -1.74 0.72 2.09; O 1.52 -2.27 -0.74; O 0.99 2.80 -0.50; O -1.01 -2.76 -0.74; O -0.96 2.03 -2.04; H 1.79 0.96 2.38; O -3.22 0.39 0.03; H 0.30 -1.25 2.99; H -1.77 1.65 2.37; Si -3.10 -0.03 1.59; O -2.71 -1.61 1.62; Si -0.42 3.34 -1.19"}, "cell 2": {"from_its_crystal_eV": -3.66, "charge_correction_in_that_eV": 1.77, "film's_bonds_changed": "none", "neighbours_Å": "O 2.64, O 2.76, O 2.85, O 2.89, O 2.98, O 3.06, O 3.17", "guest's_Bader_charge_e": 1.77, "cell's_moment_μB": 0, "atoms_within_3.6_Å_of_the_guest_xyz": "O 0.61 -0.63 -2.49; O -0.44 -1.39 2.35; O -2.03 1.63 -1.15; O -1.69 1.95 1.28; H -0.23 -0.38 -2.93; O 0.04 -2.96 0.33; O -2.33 -1.57 -1.21; O 2.65 1.62 0.63; Si -0.26 -3.00 1.94"}, "cell 3": {"from_its_crystal_eV": -3.57, "charge_correction_in_that_eV": 1.78, "film's_bonds_changed": "none", "neighbours_Å": "O 2.68, O 2.69, O 2.83, O 2.85, O 2.92, O 2.97, O 3.11", "guest's_Bader_charge_e": 1.75, "cell's_moment_μB": 0, "atoms_within_3.6_Å_of_the_guest_xyz": "O 2.04 -1.17 1.28; O -1.14 -2.41 -0.32; O -1.02 -1.61 2.09; O 0.17 2.73 -0.81; O -1.69 2.25 0.80; O 2.86 0.79 -0.04; O -2.84 0.75 -1.02; H -0.70 -3.05 -0.90; Si -0.46 3.31 0.59; H 2.18 -2.01 1.76; Si -1.57 -2.89 1.20"}}}}, "charges_with_no_value": {"+1": "In r²SCAN an electron lies in the film, away from the guest, in most or all of the cells."}, "run_times": ["the guest's starting places, by geometry alone, 3 runs: 11 to 13 s each on 4 vCPUs (AMD EPYC 9755).", "relaxations with a learned potential, and not DFT, 18 runs (118 atoms): 3 to 25 s each on one shared H100.", "relaxations at each charge, in r²SCAN at the searches' cutoff, in our DFT code, 3 runs (118 atoms): 42 to 70 s each on one H100.", "single points in r²SCAN, then r²SCAN+rVV10, then PBEsol, with the search for lower states, in our DFT code, 9 runs (117 to 118 atoms): 43 to 149 s each on 8 vCPUs (AMD EPYC, AMD EPYC 9755, Intel Xeon).", "single points in HSE06, then DD-PBE0, with the search for lower states, in our DFT code, 3 runs (117 atoms): 13 to 15 s each on one H200.", "single points in HSE06, then DD-PBE0, with the search for lower states, in our DFT code, 6 runs (118 atoms): 15 to 22 s each on one H100.", "relaxations of the film with the guest taken out, in r²SCAN at the searches' cutoff, in our DFT code, 3 runs (117 atoms): 125 to 482 s each on 4 vCPUs (AMD EPYC 9755).", "single points in r²SCAN, with the search for lower states, in our DFT code, 3 runs (117 atoms): 66 to 527 s each on 8 vCPUs (AMD EPYC 9755).", "the free atom in r²SCAN, in our DFT code (1 atoms): 441 s on 8 vCPUs (AMD EPYC).", "the free atom in r²SCAN+rVV10, in our DFT code (1 atoms): 303 s on 8 vCPUs (AMD EPYC).", "the free atom in PBEsol, in our DFT code (1 atoms): 15 s on 8 vCPUs (AMD EPYC).", "the free atom in HSE06, in our DFT code (1 atoms): 33 s on 8 vCPUs (AMD EPYC).", "the free atom in DD-PBE0, in our DFT code (1 atoms): 110 s on 8 vCPUs (AMD EPYC).", "the guest's own crystal, relaxed in r²SCAN, in our DFT code (1 atoms): 53 s on 8 vCPUs (AMD EPYC).", "the guest's own crystal, relaxed in r²SCAN+rVV10, in our DFT code (1 atoms): 241 s on 8 vCPUs (AMD EPYC).", "the guest's own crystal, relaxed in PBEsol, in our DFT code (1 atoms): 17 s on 8 vCPUs (AMD EPYC)."]}